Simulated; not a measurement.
{"property": "core-level binding energies and their shifts (XPS)", "surface": "bare cubic TaN(100), distorted", "species": "SiMe3Cl (chlorotrimethylsilane), after a reaction on the surface. It is split into C3H9Si (bonded to the surface's Ta) and Cl (bonded to the surface's Ta). Within the adsorbate 1 Si–Cl bond opened.", "series": ["Core levels of the products of the adsorption of trimethylsilyl compounds, Me3SiX, on bare cubic TaN(100), distorted, changing the group X", "Core levels of the products of the adsorption of the methylchlorosilanes on bare cubic TaN(100), distorted, changing the number of Cl", "Core levels of the products of the adsorption of SiMe3Cl on the bare (100) faces of cubic nitrides and carbides, changing the compound"], "slab": "The slab was cut from the bulk crystal, with 3 atomic layers. The lowest is held at the bulk's places. The best arrangements from annealing with the learned potential PET-MAD-S were at most 0.01 eV lower in DFT. Here its cell has 48 Ta, 48 N, Si, 3 C, 9 H and Cl in all, on 1.54 nm², which makes 0.65 of the added species per nm². Real cubic TaN has vacancies. This perfect, thin slab distorts, which lifts one top N in four and lowers the energy by about 0.17 eV for each top Ta. That pattern is this cell's, not a measured one, and an adsorbate can change it. The clean face is metastable, as a rearranged form of a slab of 64 atoms lies about 0.9 eV lower in r²SCAN+rVV10.", "definition": "A binding energy is the energy that takes one electron out of that atom's core shell, with the other electrons relaxed and the nuclei held, as in the main line of an X-ray photoelectron spectrum (XPS). It counts from the Fermi level. For a shift from a gas, the clean face's work function is added. A shift is this line less the other, so that a positive one is a higher binding energy. Its initial-state part is the change in the depth of the shell's Kohn–Sham level without a hole, and its final-state part is the rest, which is negative where the hole is better screened. Satellites, multiplets and vibrations are left out.", "method": "Plane-wave PAW DFT in VASP 6.6.1, in r²SCAN, RPBE and PBEsol, all on that one structure, with a cutoff of 450 eV, real-space projectors, Gaussian smearing of 0.15 eV, a Γ-centred 3×3 mesh, and the Coulomb kernel cut off across the vacuum. The PAW files are Ta_pv, N_GW, Si_GW, C, H and Cl_GW. Each energy is the difference of two self-consistent total energies, with and without the hole (ΔSCF). The hole is spherical and has no spin, and the rest of the core is frozen. The runs have no spin. The electron goes to the Fermi level. Our own classical correction, for a charge and its mirror image with the calculated dipole, takes out the repulsion of the hole's periodic images. Charges are Bader's, from critic2, and count the hole's own. They're only a rough guide to a shift, since a hole makes its atom's basin swell, and the border between two atoms of one element moves easily. So a species' gain of Bader electrons overstates what the hole draws from the slab, most of all where its atom is bonded to the surface. A bond here is a distance within about 0.4 Å of the sum of two covalent radii. For H that is 0.3 Å, so a line's fragment may be named without an H that bridges to the surface.", "scale": "The calculation gives only differences, so each functional is made to match one measured line of each element, which no shift depends on: Si 2p3/2 at 107.1 eV in SiH4 gas (our estimate from the 107.3 eV that Ozaki et al., 2016 give for Si 2p, which we take for the doublet's centre); Cl 2p3/2 at 207.39 eV in HCl gas (as given by Beach, 1985); C 1s at 290.84 eV in CH4 gas (as given by Wang and Chong, 2025); Ta 4f7/2 at 21.6 eV from the Fermi level in tantalum (as given by the X-Ray Data Booklet); N 1s at 405.52 eV in NH3 gas (as given by Jana and Herbert, 2023).", "known_errors": "Our lab check was on faces of metals, clean and with atoms or small molecules. r²SCAN missed 19 measured shifts of the substrate's own top atoms by 0.07 eV on average, or 20% of their mean size (RPBE by 0.06 eV and PBEsol by 0.06 eV), and by 0.1 at most, and had the right sign in 15 of the 15 of 0.2 eV or more. It missed 34 binding energies by 0.20 eV on average, or 0.05% (RPBE by 0.26 eV and PBEsol by 0.27 eV), and by 0.7 at most. In a change of those from one species or surface to another it missed by 0.29 eV, or 23% of the changes' mean size. That met our own marks. It had no case like this one, with such a species on this sort of substrate, so these values' errors may be larger. The scale of Ta is set in a metallic crystal, and carries over to other materials less well. On such scales r²SCAN's binding energies of gases were off from measurements by -0.1 to +0.1 eV for Sn, -1.2 to -0.3 eV for Ti, -1.1 to -0.3 eV for Cr, +0.3 to +0.4 eV for Fe and +0.2 to +0.9 eV for Co (at most 0.3%), and no other element was tested. A distance between such a line and another element's has that error too, and shifts between like compounds should be surer. On the molecules by which we chose the PAW files, r²SCAN's shifts differed on average from those of all-electron PySCF, whose whole core relaxes, by 0.18 eV for Si (7%; 6 molecules; 0.11 eV in the final-state part alone), 0.09 eV for Cl (3%; 7 molecules; 0.03 eV in the final-state part alone), 0.05 eV for C (1%; 10 molecules; 0.03 eV in the final-state part alone), 0.19 eV for Ta (6%; 3 molecules; 0.07 eV in the final-state part alone) and 0.04 eV for N (1%; 8 molecules; 0.02 eV in the final-state part alone). In tests on Al, Cu or Ru, a line moved by 0.02 eV on average and 0.07 at most with the holes twice as far apart, at the same coverage (6 holes, in PBEsol); by 0.01 eV on average and 0.02 at most with a finer k-mesh (6 holes, in PBEsol); by 0.04 eV on average and 0.14 at most with a cutoff of 600 eV and exact projectors (6 holes, in r²SCAN). At the top of a tall species the holes' distance moved one by 0.11 eV. No thicker slab of a metal was tested. No shift of a surface species from a free molecule was checked against measurements, and such a one also has the error of the face's vacuum level. The lines are for this coverage, and include the field of the species in the other cells. In three PBEsol tests outside metals, a quarter of the coverage moved a line by 0.14 to 0.37 eV, or 14 to 27% of the species' change to the vacuum level. A line also depends on its structure: bonds 0.02 Å shorter moved one molecule's Hf 4f by 0.22 eV.", "substrate": {"about": "Its own lines are of a hole in a supercell of 128 atoms of the bulk crystal, at the slab's calculated lattice. The scales' crystals have lattices of their own, so even a pure metal's line can differ a little from the one that sets its scale.", "doubt": "Ta's levels in the clean slab's middle lie 0.8 eV higher than the bulk's, from the Fermi level in r²SCAN. So the slab is probably too thin, or too distorted, and its lines and shifts may be off by as much.", "binding_energy_eV": {"Ta 4f7/2": {"r²SCAN": 24.02, "RPBE": 23.92, "PBEsol": 23.89}, "N 1s": {"r²SCAN": 398.42, "RPBE": 398.45, "PBEsol": 398.64}}, "clean_face's_work_function_eV": {"r²SCAN": 3.28, "RPBE": 3.18, "PBEsol": 3.49}, "work_function_with_the_species_in_r²SCAN_eV": 3.75}, "lines": [{"line": "Si 2p3/2", "atom": "Si1", "which_is": "Si in C3H9Si, bonded to 3 C, and to Ta of the surface", "atoms_like_it_with_itself": 1, "bond_lengths_ang": {"C": [1.89, 1.89, 1.92], "surface Ta": [2.64]}, "height_over_the_clean_face's_outermost_heavy_atom_ang": 2.0, "binding_energy_eV": {"r²SCAN": 99.41, "RPBE": 99.43, "PBEsol": 99.4}, "shifts": [{"from": "free SiMe3Cl's Si bonded to 3 C and Cl", "eV": {"r²SCAN": -4.23, "RPBE": -4.2, "PBEsol": -4.0}, "initial-state_part_in_r²SCAN_eV": -1.8, "final-state_part_in_r²SCAN_eV": -2.43}], "in_r²SCAN": {"bader_charge_without_and_with_the_hole_e": [1.86, 1.14], "species'_gain_of_bader_electrons_with_the_hole": 0.66, "correction_for_the_hole's_images_already_included_eV": -0.04}}, {"line": "Cl 2p3/2", "atom": "Cl2", "which_is": "Cl, bonded to Ta of the surface", "atoms_like_it_with_itself": 1, "bond_lengths_ang": {"surface Ta": [2.4]}, "height_over_the_clean_face's_outermost_heavy_atom_ang": 1.9, "binding_energy_eV": {"r²SCAN": 198.47, "RPBE": 198.47, "PBEsol": 198.44}, "shifts": [{"from": "free SiMe3Cl's Cl bonded to Si", "eV": {"r²SCAN": -3.57, "RPBE": -3.61, "PBEsol": -3.4}, "initial-state_part_in_r²SCAN_eV": -1.03, "final-state_part_in_r²SCAN_eV": -2.54}], "in_r²SCAN": {"bader_charge_without_and_with_the_hole_e": [-0.67, -0.01], "species'_gain_of_bader_electrons_with_the_hole": 0.41, "correction_for_the_hole's_images_already_included_eV": -0.02}}, {"line": "C 1s", "atom": "C3", "which_is": "C in C3H9Si, bonded to 3 H and Si", "atoms_like_it_with_itself": 2, "bond_lengths_ang": {"H": [1.09, 1.09, 1.1], "Si": [1.89]}, "height_over_the_clean_face's_outermost_heavy_atom_ang": 3.0, "binding_energy_eV": {"r²SCAN": 284.15, "RPBE": 284.15, "PBEsol": 284.04}, "shifts": [{"from": "free SiMe3Cl's C bonded to 3 H and Si", "eV": {"r²SCAN": -2.72, "RPBE": -2.78, "PBEsol": -2.66}, "initial-state_part_in_r²SCAN_eV": -0.83, "final-state_part_in_r²SCAN_eV": -1.89}], "in_r²SCAN": {"bader_charge_without_and_with_the_hole_e": [-0.74, -1.4], "species'_gain_of_bader_electrons_with_the_hole": 0.48, "range_of_the_like_atoms'_initial-state_shifts_from_this_one_eV": [0.0, 0.07], "correction_for_the_hole's_images_already_included_eV": -0.09}}, {"line": "C 1s", "atom": "C4", "which_is": "C in C3H9Si, bonded to 3 H and Si", "atoms_like_it_with_itself": 1, "bond_lengths_ang": {"H": [1.09, 1.1, 1.11], "Si": [1.92]}, "height_over_the_clean_face's_outermost_heavy_atom_ang": 2.2, "binding_energy_eV": {"r²SCAN": 284.39, "RPBE": 284.34, "PBEsol": 284.27}, "shifts": [{"from": "free SiMe3Cl's C bonded to 3 H and Si", "eV": {"r²SCAN": -2.48, "RPBE": -2.59, "PBEsol": -2.44}, "initial-state_part_in_r²SCAN_eV": -0.17, "final-state_part_in_r²SCAN_eV": -2.31}], "in_r²SCAN": {"bader_charge_without_and_with_the_hole_e": [-0.65, -1.38], "species'_gain_of_bader_electrons_with_the_hole": 0.46, "correction_for_the_hole's_images_already_included_eV": -0.04}}, {"line": "Ta 4f7/2", "atom": "Ta5", "which_is": "surface Ta bonded to 5 N, and to Si of the species", "atoms_like_it_with_itself": 1, "bond_lengths_ang": {"N": [2.15, 2.21, 2.24, 2.27, 2.32], "species Si": [2.64]}, "height_over_the_clean_face's_outermost_heavy_atom_ang": -0.6, "binding_energy_eV": {"r²SCAN": 23.69, "RPBE": 23.53, "PBEsol": 23.48}, "shifts": [{"from": "the substrate's own line", "eV": {"r²SCAN": -0.33, "RPBE": -0.39, "PBEsol": -0.41}, "initial-state_part_in_r²SCAN_eV": -0.45, "final-state_part_in_r²SCAN_eV": 0.12}], "in_r²SCAN": {"bader_charge_without_and_with_the_hole_e": [1.79, 1.23], "correction_for_the_hole's_images_already_included_eV": 0.0}}, {"line": "Ta 4f7/2", "atom": "Ta6", "which_is": "surface Ta bonded to 5 N, and to Cl of the species", "atoms_like_it_with_itself": 1, "bond_lengths_ang": {"N": [2.19, 2.22, 2.23, 2.28, 2.35], "species Cl": [2.4]}, "height_over_the_clean_face's_outermost_heavy_atom_ang": -0.5, "binding_energy_eV": {"r²SCAN": 24.05, "RPBE": 23.89, "PBEsol": 23.85}, "shifts": [{"from": "the substrate's own line", "eV": {"r²SCAN": 0.03, "RPBE": -0.02, "PBEsol": -0.04}, "initial-state_part_in_r²SCAN_eV": -0.05, "final-state_part_in_r²SCAN_eV": 0.08}], "in_r²SCAN": {"bader_charge_without_and_with_the_hole_e": [1.99, 1.49], "correction_for_the_hole's_images_already_included_eV": 0.0}}], "agreement_of_the_functionals": {"shifts_whose_sign_they_agree_on": 5, "shifts_whose_sign_they_disagree_on": 0, "other_shifts_within_0.1_eV_of_zero_in_one_or_more": 1, "their_mean_span": "0.14 eV, or 6% of the shifts' mean size"}, "clean_face's_top_atoms'_binding_energies_in_r²SCAN_eV": ["Ta bonded to 5 N, 0.7 Å deep: 23.85"], "structure": {"about": "In Å, with z along the outward normal. The atoms with lines are numbered, and the rest of the species and the slab's nearest atoms follow.", "cell_ang": [[12.409, 0.0, 0.0], [0.0, 12.409, 0.0], [0.0, 0.0, 19.0]], "atoms": ["Si1 0.00 0.00 0.00", "Cl2 3.87 0.11 -0.16", "C3 0.61 -1.46 1.02", "C4 -1.91 -0.07 0.15", "Ta5 0.57 -0.02 -2.58", "Ta6 3.57 0.09 -2.54", "C 0.50 1.62 0.83", "H 0.17 1.67 1.87", "H 1.58 1.76 0.80", "H 0.04 2.47 0.31", "H 0.28 -1.40 2.06", "H 0.23 -2.40 0.61", "H 1.70 -1.51 1.01", "H -2.31 -1.05 -0.12", "H -2.26 0.13 1.17", "H -2.41 0.73 -0.44", "N 1.99 1.58 -2.33", "N 2.12 -1.59 -2.44", "N 5.25 1.56 -2.63", "N -1.00 -1.62 -2.58", "N -1.04 1.57 -2.61", "N 3.64 -0.19 -4.81", "N 0.58 0.18 -4.89", "N 5.21 -1.59 -2.61", "Ta -2.67 -0.06 -2.69", "N -4.10 -1.59 -2.09", "N -4.14 1.55 -2.39", "Ta 2.24 1.50 -4.62", "Ta 3.57 2.99 -2.71", "Ta 1.95 -1.56 -4.72", "Ta -0.79 -1.52 -4.76", "Ta 5.06 1.51 -4.81", "Ta 0.63 3.16 -2.73", "Ta -1.18 1.51 -4.77", "Ta 0.67 -3.22 -2.71", "Ta 6.86 -0.13 -2.70", "Ta -2.66 -3.05 -2.72", "Ta 5.35 -1.53 -4.82", "Ta 3.52 -3.23 -2.70", "Ta -2.67 3.18 -2.71"]}, "run_times": ["the ground state of a slab in VASP, in PBEsol and then RPBE and then r²SCAN (110 atoms): 2,280 s on 16 vCPUs (Intel Xeon).", "a core hole of a slab in VASP, in PBEsol and then RPBE and then r²SCAN, 6 runs (110 atoms): 1,992 to 3,252 s each on 16 vCPUs (AMD EPYC, Intel Xeon)."]}